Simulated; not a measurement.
{"formula": "Ca2NiVO6", "space_group": "P2_1/m", "property": "orbital make-up of the electronic states", "method": {"name": "r²SCAN+U (U = 2.4 eV on Ni and 1 eV on V), with Löwdin's projections of the states", "program": "our DFT code", "known_error": "In our tests on eleven compounds of Cr to Ni, VASP's U, which acts on other orbitals than our DFT code's, gave the d states 1 to 9 points more of the valence edge, in one made the lowest empty state another band's, and moved the d states' centre up by up to 0.4 eV and the anion's p down by up to 0.6 in the five where those were compared, while another choice of orbitals often changes a share by 10 to 60% of itself."}, "notes": ["Our DFT code projects the states on free atoms' orbitals, made orthogonal by Löwdin's method, and our own script averages over energy, so counts and shares are approximate.", "A shell's centre is the mean energy of the middle 80% of its filled states, over all its element's atoms, and its marks are the means around their 10% and 90% points. Its count includes its share of the bonds, so a formally empty shell has one too.", "What a shell has below the lowest energy that is counted, as in the 2s bands of N, O and F, is left out, so its count can be short.", "Energies are from the Fermi level, and states are counted down to −12 eV. A shell may have gaps between its marks, so its centre is a mean and needn't be a level. Weight in a distant band can pull a mark far out, and the centre too.", "The U lowers the filled states of the shell that it acts on and raises the empty ones, so these figures depend on its size.", "Densities of states are of both spins, and are converged to about 5%, except beside narrow peaks and in dips. Those at the Fermi level are averaged over about 0.1 eV, so beside a steep edge they take in its tail.", "The rest of the states lies in shells that aren't named, such as most elements' outer s, or in no orbital, as between the atoms. Most metals' empty p shells aren't projected on, so their neighbours' counts and shares take in part of that weight.", "The empty d shell of Ca is projected on for the shares, and not for the counts.", "The d shell of Ca is wide enough to take in part of the neighbours' states, so its weight at the Fermi level can be too high.", "The remaining notes are on the crystal's structure and ground state.", "r²SCAN+U can choose the wrong magnetic order, or give one to a crystal that really has none."], "caution": "The crystal's structure or ground state is in some doubt; see the notes after the results.", "values": {"filled_shells": {"Ni 3d": {"electrons_per_atom": 8.0, "centre_eV": -3.44, "lower_mark_eV": -5.5, "upper_mark_eV": -1.0}, "V 3d": {"electrons_per_atom": 2.9, "centre_eV": -4.21, "lower_mark_eV": -5.7, "upper_mark_eV": -2.0}, "O 2p": {"electrons_per_atom": 5.0, "centre_eV": -2.74, "lower_mark_eV": -5.2, "upper_mark_eV": -0.8}}, "states_at_the_fermi_level_per_eV_per_atom": 0.15, "mean_states_per_eV_per_atom_in_ranges_from_the_fermi_level": {"−1.5 to 0 eV": 0.78, "−0.3 to 0 eV": 0.18, "0 to 0.3 eV": 0.12, "0 to 1.5 eV": 0.065}, "shares_at_the_fermi_level_percent": {"O 2p": 72, "Ni 3d": 22, "V 3d": 3, "Ca 3d": 1, "the rest": 3}, "states_at_the_fermi_level_per_eV_per_atom_of_its_element": {"Ca 3d": 0.008, "Ni 3d": 0.33, "V 3d": 0.04, "O 2p": 0.18}}, "structure": {"cell": {"a": 5.292, "b": 7.45, "c": 5.356, "beta": 90.36}, "sites": [["Ca", "2e", 0.0059, 0.25, 0.4525], ["Ca", "2e", 0.4906, 0.25, 0.962], ["Ni", "2a", 0, 0, 0], ["V", "2d", 0.5, 0, 0.5], ["O", "2e", 0.57, 0.25, 0.5143], ["O", "2e", 0.9204, 0.25, 0.0185], ["O", "4f", 0.2222, 0.0366, 0.7025], ["O", "4f", 0.2973, 0.0366, 0.2214]], "relaxed_in": "r²SCAN+U (U = 2.4 eV on Ni and 1 eV on V)", "starting_structure": "a calculated one from the Open Quantum Materials Database"}, "ground_state": {"method": "r²SCAN+U", "program": "our DFT code", "energy_above_hull_meV_per_atom": 102, "magnetic_order": "ferromagnetic", "kind_of_order_is_decided_in_this_method": false}, "notes_on_the_results": {"notes": ["Within 1.5 eV of the Fermi level the density of states, per eV and atom and averaged over about 0.1 eV, is highest (1.26) at −1.05 eV. It stays above half of that from −2.18 to −0.63 eV, which reaches beyond those 1.5 eV. Within 1.5 eV of the Fermi level it is lowest (0.034) at +0.75 eV.", "The remaining notes are on the crystal's structure and ground state.", "The magnetic order is undecided, since the lowest states are too close to rank with confidence.", "The electrons with a U may settle in several states, and this is the lowest that a search found in this cell.", "The crystal comes out as a metal with its U, which suits insulators: a U favours moments, and an order of charges or orbitals that would open a gap can be missed."]}, "run_times": {"this_property": ["Our DFT code, r²SCAN+U single point with density of states, 2 runs (20 atoms, 245 k-points, 1,404-point k-mesh for the density of states, spin-polarised): 1.7 to 2.2 min each on 16 vCPUs (AMD EPYC).", "Of these, the runs added for the analysis of the shells (methods run: r²SCAN+U) used 27 vCPU-minutes.", "Of these, the runs added for the analysis of the Fermi level (methods run: r²SCAN+U) used 36 vCPU-minutes.", "A calculation may also rest on runs that weren't added for it."]}}